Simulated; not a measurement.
{"formula": "LaMgPd2", "space_group": "Pmmn", "property": "optical response and colour of a metal", "method": {"name": "r²SCAN", "program": "dft", "known_error": "In our tests on 21 metals, its reflectance near 633 nm missed the measured one by 4 percentage points in the median, but by 19 to 28 in copper, TiN and AuAl₂, and in an earlier test by 38 in VN."}, "notes": ["The spectrum is that of independent particles, without local fields or spin–orbit coupling. The free electrons' damping isn't calculated, but taken as 0.1 eV. The transitions between bands are smeared by 0.1 eV, and their lifetimes, which would smooth peaks and dips, are left out.", "A reflectance is a flat surface's at normal incidence, and the colour is that of its mirror reflection in daylight. They and ε are means over polarisations. The film is free-standing and has that mean ε, and the sunlight is AM1.5G. The sphere is far smaller than the wavelength, and a value for a range is a mean over photon energy. The dip is the lowest clear local minimum from 390 to 750 nm, and its place is only rough.", "r²SCAN misplaces the f levels of La, so the transitions from or to them are unreliable.", "The lowest plasmon is taken as the first energy at which ε₁ rises through zero with an ε₂ under 2, or under 5 if that zero is sharp. The strongest peak of energy loss can lie far higher. Over 8 eV ε₁ often grazes zero, so the plasmon can be many eV wide, and another zero could have counted. Its energy hasn't been tested against measurement."], "caution": "The crystal's structure or ground state is in some doubt; see the notes after the results.", "structure": {"origin_choice": 2, "cell": {"a": 4.537, "b": 6.956, "c": 5.54}, "sites": [["La", "2a", 0.25, 0.25, 0.1697], ["Mg", "2b", 0.25, 0.75, 0.3414], ["Pd", "4e", 0.25, 0.0426, 0.6649]], "relaxed_in": "r²SCAN", "starting_structure": "a calculated one from the Alexandria database"}, "values": {"unscreened_plasma_energy_of_free_electrons_eV": 4.08, "least_unscreened_plasma_energy_over_polarisations_eV": 1.99, "polarisation_of_plasmon_and_onset": "along a", "lowest_plasmon_eV": 8.93, "interband_onset_eV": null, "reflectance_percent": {"450 nm": 43, "550 nm": 47, "633 nm": 60, "650 nm": 61}, "permittivity_at_633_nm": {"ε1": -6.6, "ε2": 12}, "dip_in_reflectance": {"wavelength_nm": 480, "reflectance_percent": 41}, "interband_ε2": {"0.5 eV": 42, "0.75 eV": 39, "1 eV": 37, "1.25 eV": 30, "1.5 eV": 24, "2 eV": 12, "3 eV": 11, "5 eV": 5.8}, "plasmonic_quality_−ε1/ε2_at_633_nm": 0.53, "colour_CIELAB": {"L*": 76, "a*": 9, "b*": 7, "C*": 12}, "sunlight_absorbed_by_an_opaque_piece_percent": 40, "daylight_through_a_10_nm_film_percent": 40, "width_of_hyperbolic_range_eV": 0.22, "absorption_of_a_small_sphere_in_water_um2_per_um3": {"400 to 700 nm": 23, "700 to 1350 nm": 4.9}, "mean_interband_ε2_from_800_to_2500_nm": 34}, "ground_state": {"method": "r²SCAN", "program": "dft", "energy_above_hull_meV_per_atom": 39, "magnetic_order": "none"}, "notes_on_the_results": {"notes": ["The free electrons' plasma energy is 4.08 eV (5.0 along a, 4.5 along b and 2.0 along c). The plasmon is given for light polarised along a, where the crystal conducts best. That polarisation's ε₁ first rises through zero at 2.46 eV, but with an ε₂ of 8.5 that is too damped to count as a plasmon. The lowest zero that is sharp, or has little loss, is the plasmon at 8.93 eV.", "Up to 8 eV, the mean ε₂ of the transitions between bands has a local peak of 11 at 2.9 eV. For light polarised along a, the ε₂ of the transitions between bands is already over 1 at 0.3 eV, the lowest energy that is looked at, so no onset is given. A clear window, in which it stays under 1 just above the plasmon, is looked for only where the plasmon lies under 5 eV.", "At 633 nm, depending on the polarisation, it reflects 62% along a, 61% along b and 58% along c, a contrast of 4 points.", "The absorption of a small sphere of it in water has no strong, clear peak between 0.5 and 5 eV, but rises to 87 μm² per μm³ by 5 eV. The sphere's plasmon needs ε₁ near −3.5 and a small ε₂.", "From 0.36 eV to 0.58 eV the crystal is hyperbolic: ε₁ is negative for one polarisation and positive for another, and in both larger in size than ε₂. The loss matters least at 0.44 eV, where ε is −94 + 69i along a, −76 + 86i along b and 34 + 27i along c. Its lower end is set by the positive ε₁, and just beyond it ε is 24 + 25i along c. Its upper end is set by the negative ε₁, and just beyond it ε is −49 + 49i along a.", "The remaining notes are on the crystal's structure and ground state.", "Another structure of this formula, one from Alexandria in space group R-3m, lies 16 meV per atom below the crystal."]}, "run_times": {"this_property": ["r²SCAN single point with independent-particle optics (8 atoms, 336 k-points, 168-point k-mesh for the optics, 152 bands, k·p interpolation between the k-points): 2.2 min on 4 vCPUs (Intel Xeon)."]}}